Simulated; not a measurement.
{"formula": "La5RuIn", "space_group": "P4/mmm", "property": "Mössbauer parameters", "of": {"nucleus": "99Ru"}, "method": {"name": "r²SCAN", "program": "dft", "known_error": "In our tests its isomer shifts missed 11 measured ones by 0.06 mm/s on average, of a range of 1.9."}, "notes": ["The parameters are for atoms at rest. Velocities are for the γ ray of 89.4 keV. The coupling is eQVzz, for the excited level's tabulated quadrupole moment Q of +231 mb (Stone, IAEA, INDC(NDS)-0833, 2021).", "The isomer shift is against Ru metal, from the density at the nucleus by a straight line that is fitted to the measured shifts of 11 sites. Four of those are complex ions, which we calculated in salts of our own choice. We haven't compared this nucleus's calculated couplings with measured ones.", "Spin–orbit coupling is left out, which can move the gradients at and beside In. In our tests it moved some heavy elements' by next to nothing, and Bi's in Bi₂Se₃ by over half."], "structure": {"cell": {"a": 5.077, "c": 8.353}, "sites": [["La", "1a", 0, 0, 0], ["La", "4i", 0, 0.5, 0.3031], ["Ru", "1b", 0, 0, 0.5], ["In", "1c", 0.5, 0.5, 0]], "relaxed_in": "r²SCAN", "starting_structure": "a calculated one from the Alexandria database"}, "values": {"sites": {"Ru": {"isomer_shift_mm_per_s": 0.17, "quadrupole_coupling_mm_per_s": -0.19, "Vzz_1e21_V_per_m2": -2.51, "asymmetry": 0, "Vzz_axis": "along c"}}}, "ground_state": {"method": "r²SCAN", "program": "dft", "energy_above_hull_meV_per_atom": 78, "magnetic_order": "none"}, "notes_on_the_results": {"notes": ["By Löwdin's projections, Ru's d orbitals hold 7.44 electrons, and dxy + dx²−y² − (dxz + dyz)/2 − dz² is +0.02, with z along the axis of Vzz. These counts move charge from anions to cations, so they compare only between sites with like neighbours, and to about 0.03 electron. A positive imbalance makes Vzz more positive, but uneven p orbitals, which aren't counted, often outweigh it."]}, "run_times": {"this_property": ["r²SCAN single point with electric field gradients (7 atoms, 1,792 k-points): 13 s on 16 vCPUs (AMD EPYC).", "r²SCAN single point with electric field gradients (7 atoms, 968 k-points): 25 s on 4 vCPUs (AMD EPYC).", "r²SCAN single point (7 atoms, 392 k-points): 19 s on 4 vCPUs (AMD EPYC).", "Together these used 6.4 vCPU-minutes."]}}